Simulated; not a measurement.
{"formula": "CuSbS2", "space_group": "Pnma", "property": "relaxed structure and ground state", "method": {"name": "LDA", "program": "dft", "in_general": "The crystal is relaxed with density functional theory in a plane-wave PAW code, using LDA, the local density approximation, with spin. DFT starts from a learned potential's guess (PET-MAD or PET-OMat) where that lies near the starting structure, and from the starting structure too where the guess goes far. A few collinear magnetic orders are tried wherever a moment survives, and the relaxation keeps the starting symmetry unless such an order lowers it. All this is at 0 K, for perfectly ordered crystals, without zero-point energy, spin–orbit coupling, a Hubbard U or long-range dispersion forces.", "caveats": ["Its PAW files were made for PBE, and in tests two programs' LDA formation energies typically differed by 0.01 eV per atom, and by 0.02 in oxides."]}, "caution": "Some of these results are doubtful; see the notes after them.", "values": {"volume_Å3_per_atom": 19.47, "density_g_per_cm3": 5.32, "formation_energy_eV_per_atom": -0.313, "band_gap_eV": 0.6, "least_direct_gap_eV": 0.92, "magnetic_order": "none"}, "structure": {"cell": {"a": 5.96, "b": 3.729, "c": 14.015}, "sites": [["Cu", "4c", 0.2443, 0.25, 0.1722], ["Sb", "4c", 0.2792, 0.25, 0.9407], ["S", "4c", 0.1185, 0.25, 0.3219], ["S", "4c", 0.3758, 0.25, 0.597]], "relaxed_in": "LDA", "starting_structure": "a measured one from the Crystallography Open Database", "before_relaxation": {"space_group": "Pnma", "cell": {"a": 6.016, "b": 3.797, "c": 14.499}, "sites": [["Cu", "4c", 0.2463, 0.25, 0.1721], ["Sb", "4c", 0.2755, 0.25, 0.9364], ["S", "4c", 0.131, 0.25, 0.3213], ["S", "4c", 0.376, 0.25, 0.596]]}}, "measured": ["Measured at an unlisted temperature: a = 6.016 Å, b = 3.797 Å and c = 14.499 Å (Razmara et al., Mineralogical Magazine, 1997; COD 9009503). The relaxed volume is 6.0% smaller. In the measured cell, the relaxed fractional coordinates put every atom within 0.08 Å of its measured place."], "notes_on_the_results": {"notes": ["Relaxed CuSbS₂: space group Pnma, 16 atoms in the primitive cell, 19.47 Å³ per atom, 5.32 g/cm³", "Neighbours: Cu has 4 S (2 at 2.23 and 2 at 2.26 Å) [CuS₄ tetrahedron]. Sb has 5 S (1 at 2.46, 2 at 2.57 and 2 at 3.02 Å) [1 more S at 3.59 Å]. S1 has 2 Cu at 2.23 Å (112° apart) and 2 Sb at 2.57 Å. S2 has 2 Cu at 2.26 Å and 3 Sb (1 at 2.46 and 2 at 3.02 Å). The shortest Cu–Sb distance is 3.25 Å, Sb–Sb 3.63 Å and Cu–Cu 3.69 Å.", "The strongest bonds, judged by their lengths, form layers, but the longer bonds between those add up to enough for the network to count as three-dimensional. They wouldn't if all were about 0.1 Å longer, so calling it three-dimensional says little about how firmly the layers hold.", "Formation energy: −0.313 eV per atom, from fcc Cu (space group Fm-3m), rhombohedral Sb (space group R-3m) and orthorhombic S₈ (space group Fddd).", "Magnetism: no moments survive from a start with parallel spins.", "Band gap (LDA): 0.60 eV, indirect, from Γ to a point near k = (0.48, 0.48, 0.44). The least direct gap is 0.92 eV, at a point near k = (0.14, 0, 0). Here k is in the reciprocal axes of the conventional cell."]}, "run_times": {"this_calculation": ["LDA single point, 2 runs (16 atoms): 11 s (128 k-points) and 29 s (30 k-points, spin-polarised) on 4 vCPUs.", "LDA relaxation (16 atoms, 64 k-points, 12 steps): 3.7 min on 4 vCPUs (Intel Xeon).", "LDA relaxation (16 atoms, 140 k-points, 2 steps): 8 s on 16 vCPUs (AMD EPYC).", "LDA single point with band energies (16 atoms, 80 k-points, bands at 111 k-points): 8 s on 16 vCPUs (AMD EPYC).", "LDA single point with band energies, 2 runs (16 atoms, 80 k-points): 8 s (bands at 7 k-points) and 27 s (bands at 15 k-points) on 4 vCPUs.", "Together these used 24 vCPU-minutes."]}}